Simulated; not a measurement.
{"formula": "AgMgRuF6", "space_group": "P-31c", "property": "magnetic ground state among collinear orders", "method": {"name": "r²SCAN", "program": "dft", "known_error": "On insulators without a U in our tests, it told rightly whether a magnet has a net moment or is an antiferromagnet in 124 of 135, missed measured ordered moments by 0.4 μB on average, and gave an order to 9 of 22 that really have none. Its competing phases and elements may have used any of our builds. Put on one zero, their energies agreed within 0.13 meV per atom in nine of ten, but about one magnetic run in fifty ended in another state."}, "notes": ["The moments are spins alone, and a site's is that within a sphere whose radius is about 0.4 of its atom's shortest bond. That holds only a third to three quarters of a 4d or 5d ion's spin."], "caution": "Some of these results are doubtful; see the notes after them.", "values": {"magnetic_order": "ferromagnetic", "kind_of_order_is_decided_in_this_method": false, "net_moment_μB_per_formula_unit": 1.0, "magnetisation_T": 0.092, "site_moments_μB": {"Ru": 0.66}, "list_of_orders": [{"order": "spins opposed in 2/3 of the Ru–Ru pairs at 5.30 Å and 1/3 at 6.02 Å", "energy_meV_per_magnetic_atom": -0.2}, {"order": "spins opposed in 2/3 of the Ru–Ru pairs at 5.30 Å and half at 6.02 Å", "energy_meV_per_magnetic_atom": -0.1}, {"order": "spins opposed in 2/3 of the Ru–Ru pairs at 5.30 Å and 2/3 at 6.02 Å", "energy_meV_per_magnetic_atom": -0.1}, {"order": "parallel spins", "energy_meV_per_magnetic_atom": 0}]}, "structure": {"cell": {"a": 5.303, "c": 10.367}, "sites": [["Ag", "2b", 0, 0, 0], ["Mg", "2c", "1/3", "2/3", 0.25], ["Ru", "2d", "2/3", "1/3", 0.25], ["F", "12i", 0.0013, 0.3579, 0.1488]], "relaxed_in": "r²SCAN", "starting_structure": "a calculated one from the Alexandria database"}, "ground_state": {"method": "r²SCAN", "program": "dft", "energy_above_hull_meV_per_atom": 64}, "notes_on_the_results": {"notes": ["By their coarse meshes of k-points, the list's energies can be several meV off.", "The lowest orders that were compared lie within 1 meV per magnetic atom of each other, so in this method the crystal would order only below about 10 K, if at all, unless other pairs of spins couple more strongly.", "The magnetic order is undecided, since the lowest states are too close to rank with confidence. One of them has opposed spins and no net moment, and the values are for another.", "This is the lowest state found from seven collinear starts. The list's distances and energies, per Ru, are from rougher runs with fewer k-points, on the structure relaxed from parallel spins. The differences below zero are too small for those runs to tell, and the lowest had no final run. The gap depends on the order: in r²SCAN and on the same k-points, another state, with opposed spins and no net moment, has a gap that is 0.07 eV wider. The list leaves out further states, from 0.0 up.", "Without a U, the gap in r²SCAN of a compound with moments on an open d shell can be several times too narrow.", "The ground state leaves out spin–orbit coupling, which is strong on Ru, and can change or remove the moments, and with them the order and any gap."]}}